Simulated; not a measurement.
{"formula": "PrPt4B", "space_group": "P6/mmm", "property": "relaxed structure and formation energy", "method": {"name": "r²SCAN", "program": "our DFT code", "known_error": "On compounds of trivalent lanthanides with 4f in the core in our tests, it missed measured volumes by 1.5% and five formation enthalpies by 0.1 eV per atom on average. Its competing phases and elements may have used one too. Put on one zero, their energies agreed within 0.13 meV per atom in nine of ten, but about one magnetic run in fifty ended in another state."}, "notes": ["A learned potential took the relaxation's first steps, and DFT finished it. No distortion of lower symmetry was looked for, except any that an order of spins or orbitals brings, so the crystal may be unstable against one.", "The values with spin–orbit coupling rest on a further run, with no atom moved. All the others leave it out. In our tests on six compounds, our DFT code and VASP differed by 0.01 eV per atom on average in the coupling's effect on the formation energy. The coupling's change in the states at the Fermi level is from a coarse mesh of k-points, which in our tests left it up to 0.06 per eV per atom off.", "The hull is built from a list of measured and predicted phases of these elements, in the same method. Most of those were relaxed by a learned potential and then loosely by DFT, which in a few left the potential's cell as it was.", "The states at the Fermi level are averaged over about 0.1 eV.", "A label such as Pr1 counts that element's sites, in the structure's order.", "The formation energy is relative to double hcp Pr, fcc Pt and α-rhombohedral B.", "Our list of phases has no other structure of this formula, so none was compared.", "Pr is calculated as trivalent, with its 4f electrons held in the core, so their moment and levels are left out. Its PAW file is pslibrary's, regenerated with an added f projector that was set by agreement with VASP.", "Holding 4f in the core leaves false steps in formation energy from one lanthanide to the next. The energy above the hull mostly cancels these steps. A frozen 4f shell overstates the lanthanides' contraction. In our r²SCAN tests against measured cells, insulators' volumes were typically 2% too large with Pr or Nd and 1 to 2% too small with Dy to Tm, against 0.5% too large with Y, La or Lu.", "Its values with spin–orbit coupling are our DFT code's without it, plus the changes that VASP finds in r²SCAN, since our DFT code can't add it with our PAW files that hold 4f electrons in the core."], "structure": {"cell": {"a": 5.48, "c": 7.656}, "sites": [["Pr", "1a", 0, 0, 0], ["Pr", "1b", 0, 0, 0.5], ["Pt", "2c", "1/3", "2/3", 0], ["Pt", "6i", 0.5, 0, 0.3002], ["B", "2d", "1/3", "2/3", 0.5]], "relaxed_in": "r²SCAN", "before_relaxation": {"source": "a calculated one from the Materials Project", "space_group": "P6/mmm", "cell": {"a": 5.471, "c": 7.69}, "sites": [["Pr", "1a", 0, 0, 0], ["Pr", "1b", 0, 0, 0.5], ["Pt", "2c", "1/3", "2/3", 0], ["Pt", "6i", 0.5, 0, 0.2997], ["B", "2d", "1/3", "2/3", 0.5]]}}, "values": {"formation_energy_eV_per_atom": -0.847, "energy_above_hull_meV_per_atom": 3, "band_gap_eV": 0.0, "states_at_fermi_level_per_eV_per_atom": 0.28, "unenhanced_sommerfeld_coefficient_mJ_per_K2_per_mol_of_atoms": 0.67, "density_g_per_cm3": 15.55, "volume_Å3_per_atom": 16.59, "magnetic_order_without_4f_moments": "none", "formation_energy_with_spin_orbit_eV_per_atom": -0.81, "band_gap_with_spin_orbit_eV": 0.0, "states_at_fermi_level_with_spin_orbit_per_eV_per_atom": 0.31, "dimensions_of_bonding": 3, "is_polar": false, "nearest_neighbours_Å": {"Pt–B": 2.2, "Pt–Pt": 2.74, "Pr–Pt": 3.14}, "neighbours": {"Pr1": "18 Pt (6 at 3.16 and 12 at 3.58 Å) and 2 Pr at 3.83 Å", "Pr2": "12 Pt at 3.14 Å, 6 B at 3.16 Å and 2 Pr at 3.83 Å", "Pt1": "9 Pt (6 at 2.79 and 3 at 3.16 Å) and 3 Pr at 3.16 Å", "Pt2": "2 B at 2.20 Å (92° apart), 7 Pt (4 at 2.74, 2 at 2.79 and 1 at 3.06 Å) and 4 Pr (2 at 3.14 and 2 at 3.58 Å)", "B": "6 Pt at 2.20 Å and 3 Pr at 3.16 Å [BPt₆Pr₃ tricapped trigonal prism]"}, "lowest_mixture_of_other_formulas": [{"formula": "Pr2Pt8B", "space_group": "Amm2", "share_of_atoms": 0.367, "formation_energy_eV_per_atom": -0.862, "structure_is_by_analogy": true}, {"formula": "PrPt3B", "space_group": "P4mm", "share_of_atoms": 0.333, "formation_energy_eV_per_atom": -0.939, "structure_is_from": "the Materials Project"}, {"formula": "PrPt6B2", "space_group": "P6/mmm", "share_of_atoms": 0.3, "formation_energy_eV_per_atom": -0.736, "structure_is_from": "Alexandria"}], "energy_above_that_mixture_meV_per_atom": 3}, "notes_on_the_results": {"notes": ["The relaxed crystal is itself among the listed phases, one from the Materials Project, and the Materials Project or the COD lists a sample in its space group.", "No lower state came from starting with parallel or opposed spins.", "Its electrons could fill whole bands, but these overlap the next by at least 1.28 eV."]}, "run_times": {"relaxation_and_ground_state": ["The learned potential PET-OMat, first guess at the structure, which DFT may not use (12 atoms): 7 s on 4 vCPUs (Intel Xeon).", "Our DFT code, r²SCAN single point, 10 runs (12 atoms): from 11 s (245 k-points, light settings) to 27 s (245 k-points, spin-polarised, light settings) on 4 vCPUs (AMD EPYC), summing to 2.6 min.", "Our DFT code, r²SCAN single point, 4 runs (24 atoms, spin-polarised, light settings): from 16 s (147 k-points) to 35 s (144 k-points) on 16 vCPUs (AMD EPYC), summing to 87 s.", "Our DFT code, r²SCAN relaxation, 2 runs (12 atoms, 4 steps): 11 s (245 k-points) and 12 s (567 k-points) on 16 vCPUs (AMD EPYC).", "Our DFT code, r²SCAN single point with band energies (12 atoms, 245 k-points, bands at 109 k-points): 10 s on 16 vCPUs (AMD EPYC)."]}}